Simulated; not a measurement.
{"material": "amorphous Zn₅₄In₃₁Al₁₅ oxide", "nominal_atomic_percent": {"Al": 6.73, "In": 13.9, "O": 55.16, "Zn": 24.22}, "how_its_cells_were_made": "The learned potential PET-MAD-S 1.6 cooled 6 melts of about 99 atoms (starting temperature 2800 to 3600 K) at 62 to 240 K/ps, with its pressure corrected to DFT's, to 45% of their starting temperature, and then to 300 K in a few ps. VASP, in r²SCAN+rVV10 without spin, then relaxed each glass's atoms and volume at 0 K. Springs kept the hot anions from pairing. So fast a quench leaves more disorder than a real glass has, and the composition may really crystallise or unmix.", "cells": 6, "density": {"method": "The volume that VASP's r²SCAN+rVV10 gave after the learned potential's quench.", "known_error": "It was 4% from the measured density (root mean square) in 45 oxide glasses and dense films.", "g_per_cm3": 5.62}, "thermal_conductivity": {"method": "Calculated by the harmonic theory of Allen and Feldman, in r²SCAN+rVV10 without spin, by our plane-wave PAW DFT code. That relaxed each cell's atoms again at its volume, to 0.003 eV/Å, and found its force constants by perturbation theory, at 500 eV and Γ. They were interpolated to 4×4×4 wavevectors, with the long-ranged forces of the Born charges. A mode's diffusivity sums its couplings to the others by the heat flux, and we gave that sum's delta function a Gaussian's standard deviation of 0.98 to 1.1 meV, which is four spacings of the lower half of the modes. The modes have Bose–Einstein statistics, and the structure is frozen at every temperature. Anharmonicity, the long free paths of sound waves, any electrons' heat and a film's interfaces are left out.", "known_error": "It usually reads low, and it failed its check on films. For about 55 bulk oxide glasses at room temperature, it gave a median 0.8 of the measured value, and 0.65 to 1.1 for eight in ten. About a quarter of those were measured as diffusivities, which we multiplied by our own heat capacities. For 19 oxide and nitride films the median was 0.8 too, but that range was 0.5 to 1.6, and it predicted the changes between one laboratory's films no better than assuming none. In–Zn and In–Ga–Zn oxides read 0.45 to 0.75, and no oxide of Hf or Zr could be checked. Other temperatures are nearly unchecked, and the cold values can be much lower still, as Si₃N₄'s was at 100 K.", "numerical_tests": "In tests on three to fourteen oxide cells each, other k-points, a higher cutoff or HSE06 moved the value at 300 K by under 2%. Twice the atoms moved Al₂O₃'s by 2%, and SiO₂'s by −1 ± 8%. VASP's force constants, with our own sum, agreed within 3% in two cells.", "cautions": ["Some of these results are doubtful; see the notes after them."], "at_300_k_w_per_m_k": 0.739, "its_standard_error_over_the_cells": 0.01, "by_cell_at_300_k_w_per_m_k": {"1": 0.731, "2": 0.758, "3": 0.759, "4": 0.75, "5": 0.742, "6": 0.695}, "thermal_diffusivity_at_300_k_mm2_per_s": 0.287, "by_temperature_w_per_m_k": {"100 K": 0.431, "150 K": 0.556, "200 K": 0.641, "250 K": 0.699, "300 K": 0.739, "400 K": 0.787, "500 K": 0.813, "600 K": 0.829}, "notes_on_the_results": {"cautions": ["In cell 1, some interpolated modes away from Γ are imaginary, and are left out."]}}, "minimum_thermal_conductivity": {"method": "Cahill and Pohl's formula, for comparison, with the speeds of sound from Voigt's averages of VASP's r²SCAN+rVV10 elastic constants. For those a learned potential proposed how the ions follow a strain.", "known_error": "For about 75 oxides and nitrides, the value at 300 K was a median 1.0 times the measured one, and 0.7 to 1.6 for eight in ten. Such cells' Young's moduli average about a fifth under the measured ones, so the speeds are probably a tenth low.", "longitudinal_and_transverse_speeds_km_per_s": [5.25, 2.59], "at_300_k_w_per_m_k": 0.95, "at_high_temperature_w_per_m_k": 1.1}, "thermodynamics": {"method": "Our harmonic sums over the same r²SCAN+rVV10 modes of our DFT code, at constant volume.", "known_error": "They weren't checked against measurements. They leave out anharmonicity, expansion, the glass transition and the configurational entropy.", "heat_capacity_j_per_g_k": {"100 K": 0.208, "150 K": 0.298, "200 K": 0.368, "250 K": 0.42, "300 K": 0.457, "400 K": 0.505, "500 K": 0.531, "600 K": 0.547}, "vibrational_entropy_at_300_k_j_per_k_and_mole_of_atoms": 21.8, "zero_point_energy_mev_per_atom": 63.5}, "vibrations": {"method": "Our sums over the same harmonic r²SCAN+rVV10 modes and Allen–Feldman diffusivities of our DFT code, with the cells pooled. A participation ratio is 1 where all atoms share a mode's energy equally.", "known_error": "They weren't checked against measurements. In four cells of various glasses, VASP's wavenumbers agreed within about 5 cm⁻¹ (root mean square). So small a cell describes the lowest band poorly, and overstates a localised mode's participation ratio.", "columns": ["per cent of the modes", "their mean diffusivity in mm²/s", "per cent of the conductivity at 300 K", "their mean participation ratio at Γ", "per cent of the infrared intensity at Γ, by the Born charges of every cell"], "by_wavenumber_per_cm": {"0 to 50": [1.7, 0.842, 6.6, 0.16, 0.2], "50 to 100": [10.2, 0.427, 19.3, 0.28, 1.2], "100 to 150": [12.4, 0.383, 20.7, 0.32, 2.3], "150 to 200": [9.6, 0.346, 14.0, 0.37, 3.6], "200 to 250": [8.0, 0.261, 8.4, 0.36, 3.8], "250 to 300": [6.3, 0.178, 4.3, 0.31, 6.5], "300 to 350": [6.5, 0.19, 4.5, 0.27, 9.6], "350 to 400": [6.5, 0.188, 4.2, 0.27, 11.3], "400 to 450": [6.4, 0.215, 4.4, 0.27, 12.7], "450 to 500": [6.6, 0.232, 4.5, 0.27, 13.4], "500 to 550": [6.5, 0.215, 3.8, 0.25, 9.7], "550 to 600": [5.6, 0.186, 2.6, 0.21, 5.5], "600 to 650": [4.9, 0.131, 1.4, 0.14, 5.3], "650 to 700": [3.4, 0.09, 0.6, 0.1, 3.7], "700 to 750": [1.9, 0.068, 0.2, 0.06, 3.0], "750 to 800": [2.0, 0.084, 0.3, 0.06, 4.5], "800 to 850": [1.1, 0.052, 0.1, 0.04, 2.8], "850 to 900": [0.4, 0.057, 0.0, 0.04, 0.8], "900 to 950": [0.1, 0.019, 0.0, 0.02, 0.2]}}, "dielectric_response": {"method": "Perturbation theory in r²SCAN+rVV10 by our DFT code, on a shifted 2×2×2 mesh, with the ions' part from the harmonic modes at Γ. One soft mode can dominate that part in a cell, so these are medians over every cell.", "known_error": "These weren't themselves checked against measurements. In 356 oxide cells both constants were a median 2% above those of a method in VASP, whose static constant erred by about 25% against measured oxides. That one was 1.6 to 1.8 times too high for five of nine films with much La or Zr, and only 0.4 to 0.6 of the four highest measured constants, those of Nb₂O₅, SrTa₂O₆, LaLuO₃ and a bismuth borate.", "electronic_dielectric_constant": 4.07, "static_dielectric_constant": 13.2, "mean_born_charges_e": {"Al": 2.72, "In": 3.17, "O": -2.05, "Zn": 2.09}}, "notes_on_the_results": {"remarks": ["1 of the 6 melts showed Bragg peaks at first, and ended amorphous only when cooled again, faster."]}, "run_times": ["r²SCAN+rVV10 relaxation, perturbation theory with a field and Allen–Feldman sums in our DFT code, 6 runs (96 to 105 atoms): 518 to 793 s each on 16 vCPUs (AMD EPYC)."]}